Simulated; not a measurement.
{"formula": "NbHSe2", "space_group": "R3m", "property": "band gap", "method": {"name": "HSE06, without phonons or spin–orbit coupling, but for the values that name the coupling", "program": "dft", "known_error": "In our tests on 150 semiconductors to which it gave 1 to 4 eV, HSE06 missed the measured gap by 0.3 eV on average, and was up to about 1 eV too narrow in ionic ones."}, "notes": ["HSE06's band edges were sought on its k-mesh, at points where the ground state's bands lie at or near their edges, and where its own levels pointed to a narrower gap. So a place that symmetry doesn't fix is usually taken from those bands, and is only rough.", "Coordinates of k are in the reciprocal axes of the conventional cell."], "structure": {"cell": {"a": 3.424, "c": 20.055}, "sites": [["Nb", "3a", 0, 0, 0], ["H", "3a", 0, 0, 0.3331], ["Se", "3a", 0, 0, 0.5792], ["Se", "3a", 0, 0, 0.754]], "relaxed_in": "r²SCAN+rVV10", "starting_structure": "a calculated one from the Alexandria database"}, "values": {"band_gap_eV": 1.96, "gap_type": "indirect", "valence_top_at": "near k = (0.03, 0.03, 1.5)", "conduction_bottom_at": "near k = (0.18, 0.18, 0)", "least_direct_gap_eV": 2.51, "least_direct_gap_at": "zone-boundary point k = (0, 0, 1.5)", "band_gap_with_spin_orbit_eV": 1.93}, "ground_state": {"method": "r²SCAN+rVV10", "program": "dft", "energy_above_hull_meV_per_atom": 0, "band_gap_eV": 1.55, "magnetic_order": "none"}, "notes_on_the_results": {"notes": ["The gap with spin–orbit coupling is HSE06's, less the 0.03 eV that the coupling takes from the gap in r²SCAN on this structure."]}, "run_times": {"this_property": ["HSE06 single point with band energies (4 atoms, 196 k-points, bands at 5 k-points): 24 s on 16 vCPUs (Intel Xeon).", "r²SCAN single point, 2 runs (4 atoms): 5 s (196 k-points) and 7 s (578 k-points) on 4 vCPUs (Intel Xeon).", "r²SCAN single point with band energies, 2 runs (4 atoms, 196 k-points): 8 s (bands at 89 k-points) and 10 s (bands at 43 k-points) on 4 vCPUs (Intel Xeon).", "r²SCAN+SOC single point with band energies (4 atoms, 196 k-points, with a search for the band edges over many further k-points): 18 s on 4 vCPUs (Intel Xeon).", "Together these used 9.6 vCPU-minutes.", "Of these, the runs added for a study of the band edges with spin–orbit coupling (methods run: r²SCAN, r²SCAN+SOC) used 3.2 vCPU-minutes.", "A calculation may also rest on runs that weren't added for it."]}}